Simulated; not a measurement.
{"formula": "MgScInTe3", "space_group": "Cmcm", "property": "band gap", "method": {"name": "HSE06, without phonons or spin–orbit coupling, but for the values that name the coupling", "program": "dft", "known_error": "In our tests on 150 semiconductors to which it gave 1 to 4 eV, HSE06 missed the measured gap by 0.3 eV on average, and was up to about 1 eV too narrow in ionic ones."}, "notes": ["HSE06's band edges were sought on its k-mesh, at points where the ground state's bands lie at or near their edges, and where its own levels pointed to a narrower gap. So a place that symmetry doesn't fix is usually taken from those bands, and is only rough.", "The change that spin–orbit coupling makes to the gap is from HSE06 made self-consistent with it.", "In our tests on 16 gaps under 4 eV, HSE06 with the coupling was 0.2 eV narrower than measured on average, and it can be 1 eV narrower in an ionic crystal.", "Coordinates of k are in the reciprocal axes of the conventional cell."], "values": {"band_gap_eV": 1.29, "gap_type": "indirect", "valence_top_at": "near k = (0, 0.45, 0.22)", "conduction_bottom_at": "zone-boundary point k = (0.5, 0.5, 0)", "least_direct_gap_eV": 1.63, "least_direct_gap_at": "near k = (0, 0.56, 0.11)", "band_gap_with_spin_orbit_eV": 1.19, "least_direct_gap_with_spin_orbit_eV": 1.53}, "structure": {"cell": {"a": 4.305, "b": 14.837, "c": 11.296}, "sites": [["Mg", "4c", 0, 0.4584, 0.25], ["Sc", "4a", 0, 0, 0], ["In", "4c", 0, 0.7505, 0.25], ["Te", "4c", 0, 0.0749, 0.25], ["Te", "8f", 0, 0.3652, 0.043]], "relaxed_in": "r²SCAN+rVV10", "starting_structure": "a calculated one from the Open Quantum Materials Database"}, "ground_state": {"method": "r²SCAN+rVV10", "program": "dft", "energy_above_hull_meV_per_atom": 79, "band_gap_eV": 0.93, "band_gap_with_spin_orbit_eV": 0.85, "magnetic_order": "none"}, "run_times": {"this_property": ["HSE06 single point with band energies, 2 runs (12 atoms): 18 s (12 k-points, bands at 3 k-points) and 57 s (60 k-points, bands at 7 k-points) on 16 vCPUs (AMD EPYC).", "HSE06+SOC single point with band energies (12 atoms, 12 k-points, bands at 3 k-points): 62 s on 32 vCPUs (AMD EPYC).", "Together these used 53 vCPU-minutes."]}}